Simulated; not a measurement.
{"formula": "C10H18O2", "space_group": "P2_1", "property": "Bader charges", "method": {"name": "r²SCAN+rVV10, with Bader's analysis of the density", "program": "our DFT code", "known_error": "In our tests on over 100 crystals, our DFT code's and VASP's mean charges of an element differed by 0.01 e in the median, and by about 0.3 e at most, in perchlorates, where our DFT code's match a calculation with all the electrons."}, "notes": ["Sites are numbered by element in the order of the structure's list, and are given only where an element's atoms differ by 0.05 e or more.", "A Bader charge is not an oxidation state: in a salt it's usually smaller, and in an alloy it also counts how the atoms share the space.", "Our own script averages the atoms' charges, and gives any maximum of the density on a bond between two like atoms of a non-metal or metalloid to those atoms.", "The remaining notes are on the crystal's structure and ground state.", "In a crystal of molecules, the gap in r²SCAN+rVV10 was typically 35 to 45% narrower than by G₀W₀ in our tests."], "structure": {"cell": {"a": 5.264, "b": 9.515, "c": 9.166, "beta": 91.13}, "sites": [["C", "2a", 0.1088, 0, 0.2493], ["C", "2a", 0.1672, 0.2248, 0.3932], ["C", "2a", 0.1798, 0.2219, 0.1121], ["C", "2a", 0.2231, 0.4506, 0.2512], ["C", "2a", 0.2408, 0.1411, 0.2547], ["C", "2a", 0.2535, 0.1459, 0.5301], ["C", "2a", 0.2718, 0.1402, 0.9803], ["C", "2a", 0.2655, 0.8695, 0.2436], ["C", "2a", 0.2899, 0.3699, 0.39], ["C", "2a", 0.3014, 0.3673, 0.1177], ["H", "2a", 0.0276, 0.7341, 0.8957], ["H", "2a", 0.0184, 0.4702, 0.2461], ["H", "2a", 0.1801, 0.0376, 0.9693], ["H", "2a", 0.1783, 0.6616, 0.6459], ["H", "2a", 0.1572, 0.7838, 0.194], ["H", "2a", 0.1651, 0.0422, 0.5369], ["H", "2a", 0.201, 0.2064, 0.6261], ["H", "2a", 0.2294, 0.4267, 0.4872], ["H", "2a", 0.2347, 0.1988, 0.8796], ["H", "2a", 0.2515, 0.4235, 0.0168], ["H", "2a", 0.3172, 0.5531, 0.2531], ["H", "2a", 0.31, 0.8396, 0.357], ["H", "2a", 0.4456, 0.8864, 0.1898], ["H", "2a", 0.4464, 0.1235, 0.2602], ["H", "2a", 0.4597, 0.1321, 0.5321], ["H", "2a", 0.477, 0.1228, 0.9896], ["H", "2a", 0.4961, 0.3568, 0.3994], ["H", "2a", 0.509, 0.3545, 0.1192], ["O", "2a", 0.1024, 0.7462, 0.6045], ["O", "2a", 0.1242, 0.4939, 0.7487]], "relaxed_in": "r²SCAN+rVV10", "starting_structure": "a measured one from the Crystallography Open Database"}, "values": {"mean_charges_e": {"C": 0.15, "H": 0.05, "O": -1.19}, "charges_of_unlike_sites_e": {"C1": 0.97, "C2": 0.54, "C3": 0.06, "C4": 0.03, "C5": -0.02, "C6": -0.03, "C7": -0.02, "C8": -0.08, "C9": 0.01, "C10": 0.02, "H1": 0.0, "H2": 0.0, "H3": 0.0, "H4": 0.59, "H5": 0.04, "H6": 0.02, "H7": 0.02, "H8": 0.01, "H9": 0.01, "H10": 0.0, "H11": -0.01, "H12": 0.09, "H13": 0.07, "H14": 0.02, "H15": 0.01, "H16": 0.01, "H17": 0.03, "H18": -0.01, "O1": -1.16, "O2": -1.22}, "mean_basin_volumes_Å3": {"C": 8.0, "H": 6.4, "O": 16.6}}, "ground_state": {"method": "r²SCAN+rVV10", "program": "our DFT code", "energy_above_hull_meV_per_atom": 89, "magnetic_order": "none"}, "notes_on_the_results": {"notes": ["The remaining notes are on the crystal's structure and ground state.", "Its volume ends 7% smaller than in the measured structure from which it began. The calculation leaves out thermal and zero-point expansion."]}, "run_times": {"this_property": ["Our DFT code, r²SCAN+rVV10 single point with Bader charges (60 atoms, 90 k-points): 21 s on 16 vCPUs (AMD EPYC)."]}}